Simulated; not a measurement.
{"formula": "Sb", "space_group": "Im-3m", "property": "electron–phonon coupling and superconductivity", "method": {"name": "An attempt at harmonic phonons and their coupling to the electrons by linear response in r²SCAN, without spin–orbit coupling", "program": "dft", "known_error": "In our tests, several metals that have been made had an imaginary phonon in PBEsol, and of the 48 that didn't, three had one in r²SCAN."}, "notes": ["The second relaxation and the linear response have no dispersion forces."], "caution": "The crystal's structure or ground state is in some doubt; see the notes after the results.", "values": {"electron_phonon_coupling_lambda": null, "superconducting_temperature_K": null}, "structure": {"cell": {"a": 3.757}, "sites": [["Sb", "2a", 0, 0, 0]], "relaxed_in": "r²SCAN+rVV10", "starting_structure": "a calculated one from the Materials Project"}, "ground_state": {"method": "r²SCAN+rVV10", "program": "dft", "energy_above_hull_meV_per_atom": 319, "magnetic_order": "none"}, "notes_on_the_results": {"notes": ["No value is given. In r²SCAN it has an imaginary harmonic phonon, of 6.5i meV at q = (0.4, 0.4, 0) in the reciprocal axes of the cell that is given. The crystal may distort, or be held by its atoms' own motion, or the functional may be wrong. In that phonon, Sb has 100% of the atoms' mean square displacement. Of the mean square motion between Sb and its nearest neighbours (Sb), 33% is along the bonds and the rest across them. For the linear response, the crystal was first relaxed again in r²SCAN, where its volume is 1.5% larger.", "The remaining notes are on the crystal's structure and ground state.", "Another structure of this formula, a measured one (COD 9009655) in space group R-3m, whose strongest bonds, judged by their lengths, form layers, lies 319 meV per atom below the crystal."]}, "run_times": {"this_property": ["r²SCAN single point (1 atom, 7×7×7 k-mesh): 6 s on 4 vCPUs (AMD EPYC 7571).", "r²SCAN relaxation, 2 runs (1 atom): 3 s (15×15×15 k-mesh, 5 steps) and 7 s (20×20×20 k-mesh, 4 steps) on 4 vCPUs.", "r²SCAN DFPT electron–phonon coupling with its ground state, Boltzmann resistivity and Eliashberg equations, stopped early after an imaginary phonon (1 atom, 15×15×15 k-mesh, 5×5×5 q-mesh): 50 s on 16 vCPUs (AMD EPYC).", "Together these used 14 vCPU-minutes."]}}